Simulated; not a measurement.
{"formula": "Rb2LaNpS4", "space_group": "P2/m", "property": "electric field gradients and quadrupole couplings", "method": {"name": "r²SCAN+rVV10", "program": "dft", "known_error": "In our tests on 74 crystals, none a known magnet or with a U, 83 quadrupole couplings lay typically 10% from the measured ones, but small ones can be far off, and in four salts with nearly degenerate d orbitals Fe's Mössbauer splittings were mostly 1.6 to 3 times too large."}, "notes": ["The gradients are for atoms at rest. Vzz is the tensor's principal value of largest size. A coupling is the size of eQVzz/h, for the isotope's tabulated quadrupole moment Q (Stone, IAEA, INDC(NDS)-0833, 2021). A site's number counts its element's sites in the structure's order.", "Spin–orbit coupling is left out, which can move the gradients at and beside Np. In our tests it moved some heavy elements' by next to nothing, and Bi's in Bi₂Se₃ by over half.", "The gradients are those of the magnetic state, whose order, uneven filling of the orbitals or slight distortion can give a site a gradient or an asymmetry that the structure's symmetry forbids. Where it makes a site's atoms differ, the largest is given. An NQR line leaves out the hyperfine field of that order, which would split it.", "The remaining notes are on the crystal's structure and ground state.", "A partly filled 5f shell has several states in r²SCAN, and a calculation can end in one that is up to 0.1 eV per atom above the lowest, with another gap and another ranking of the magnetic orders.", "The ground state's moments on neptunium are the spins alone, without the orbital moments that spin–orbit coupling brings. The real moments on neptunium, and their order, may be quite different, or they may vanish.", "r²SCAN puts the filled 5f levels of neptunium too high and the empty ones too low, so the real gap may be much wider than r²SCAN's.", "The ground state's two gaps alone don't show whether spin–orbit coupling has inverted the bands.", "With spin–orbit coupling a gap in r²SCAN+rVV10 is usually too narrow, unless the bands are inverted, so it needn't be nearer the real one than the gap without.", "r²SCAN+rVV10 can choose the wrong magnetic order, or give one to a crystal that really has none."], "caution": "Some of these results are doubtful; see the notes after them.", "values": {"sites": {"Rb1": {"Vzz_1e21_V_per_m2": -4.88, "asymmetry": 0.04, "isotope": "87Rb", "quadrupole_coupling_size_MHz": 15.8, "highest_NQR_line_MHz": 7.88}, "Rb2": {"Vzz_1e21_V_per_m2": -5.35, "asymmetry": 0.05, "isotope": "87Rb", "quadrupole_coupling_size_MHz": 17.3, "highest_NQR_line_MHz": 8.63}, "La": {"Vzz_1e21_V_per_m2": 6.35, "asymmetry": 0.17, "Vzz_axis": "at 54° to its shortest bond (to S)", "isotope": "139La", "quadrupole_coupling_size_MHz": 31.7, "highest_NQR_line_MHz": 6.76}, "Np": {"Vzz_1e21_V_per_m2": null}, "S1": {"Vzz_1e21_V_per_m2": 0.77, "asymmetry": 0.74, "isotope": "33S", "quadrupole_coupling_size_MHz": 1.29, "highest_NQR_line_MHz": 0.7}, "S2": {"Vzz_1e21_V_per_m2": -0.57, "asymmetry": 0.96, "isotope": "33S", "quadrupole_coupling_size_MHz": 0.964, "highest_NQR_line_MHz": 0.551}}}, "structure": {"cell": {"a": 7.335, "b": 4.231, "c": 7.995, "beta": 107.72}, "sites": [["Rb", "1a", 0, 0, 0], ["Rb", "1e", 0.5, 0.5, 0], ["La", "1f", 0, 0.5, 0.5], ["Np", "1g", 0.5, 0, 0.5], ["S", "2m", 0.2392, 0, 0.7006], ["S", "2n", 0.2724, 0.5, 0.3015]], "relaxed_in": "r²SCAN+rVV10", "starting_structure": "a calculated one from the Alexandria database"}, "ground_state": {"method": "r²SCAN+rVV10", "program": "dft", "energy_above_hull_meV_per_atom": 1, "magnetic_order": "antiferromagnetic", "kind_of_order_is_decided_in_this_method": false}, "notes_on_the_results": {"notes": ["In 10²¹ V/m², Vzz comes out as +14.0 (asymmetry 0.29) at Np. That isn't given as a value, since the f shell may be partly filled, and this calculation can't be relied on for which of its orbitals are filled.", "Where the asymmetry is near 1, Vzz's sign and axis say little.", "The remaining notes are on the crystal's structure and ground state.", "The magnetic order is undecided, since the lowest states are too close to rank with confidence.", "The gap depends on the order: in r²SCAN+rVV10 and on the same k-points, another state, with a net moment of 4.0 μB per formula unit, has a gap that is 0.11 eV narrower."]}, "run_times": {"this_property": ["r²SCAN+rVV10 single point with electric field gradients (16 atoms, 84 k-points, spin-polarised): 2.3 min on 16 vCPUs (Intel Xeon)."]}}